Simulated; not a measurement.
{"formula": "Ba4Nb25O40", "space_group": "P2/m", "property": "relaxed structure and formation energy", "method": {"name": "r²SCAN", "program": "dft", "known_error": "On oxides and halides in our tests, it missed measured formation enthalpies by 0.07 eV per atom and volumes by 1% on average. Its competing phases and elements may have used any of our builds. Put on one zero, their energies agreed within 0.13 meV per atom in nine of ten, but about one magnetic run in fifty ended in another state."}, "notes": ["A learned potential took the relaxation's first steps, and DFT finished it. No distortion of lower symmetry was looked for, except any that an order of spins or orbitals brings, so the crystal may be unstable against one.", "The hull is built from a list of measured and predicted phases of these elements, in the same method. Most of those were relaxed by a learned potential and then loosely by DFT, which in a few left the potential's cell as it was.", "In our tests the cohesive energies of 22 transition metals missed by 0.4 eV per atom on average, and a compound carries its elements' errors in proportion.", "The states at the Fermi level are averaged over about 0.1 eV.", "A label such as Ba1 counts that element's sites, in the structure's order.", "The formation energy is relative to bcc Ba, bcc Nb and O₂ molecules.", "Our list of phases has no other structure of this formula, so none was compared.", "The relaxed crystal is itself among the listed phases, one from the Materials Project."], "structure": {"cell": {"a": 6.617, "b": 4.105, "c": 33.146, "beta": 89.99}, "sites": [["Ba", "2m", 0.4978, 0, 0.301], ["Ba", "2m", 0.4997, 0, 0.1002], ["Nb", "1a", 0, 0, 0], ["Nb", "2m", 0.0001, 0, 0.7998], ["Nb", "2m", 0.0042, 0, 0.5995], ["Nb", "2n", 0.0988, 0.5, 0.1425], ["Nb", "2n", 0.0991, 0.5, 0.7418], ["Nb", "2n", 0.0993, 0.5, 0.9422], ["Nb", "2n", 0.102, 0.5, 0.3433], ["Nb", "2n", 0.1232, 0.5, 0.54], ["Nb", "2n", 0.2878, 0.5, 0.0199], ["Nb", "2n", 0.2881, 0.5, 0.2203], ["Nb", "2n", 0.2885, 0.5, 0.8196], ["Nb", "2n", 0.2917, 0.5, 0.6205], ["Nb", "2n", 0.2918, 0.5, 0.424], ["O", "2m", 0.1153, 0, 0.5408], ["O", "2m", 0.1134, 0, 0.141], ["O", "2m", 0.113, 0, 0.3414], ["O", "2m", 0.1136, 0, 0.7408], ["O", "2m", 0.1137, 0, 0.9409], ["O", "2m", 0.2916, 0, 0.4219], ["O", "2m", 0.2973, 0, 0.6237], ["O", "2m", 0.2958, 0, 0.0227], ["O", "2m", 0.2956, 0, 0.2228], ["O", "2m", 0.296, 0, 0.8225], ["O", "2n", 0.1863, 0.5, 0.479], ["O", "2n", 0.1963, 0.5, 0.6805], ["O", "2n", 0.1983, 0.5, 0.0803], ["O", "2n", 0.1987, 0.5, 0.8801], ["O", "2n", 0.1985, 0.5, 0.2805], ["O", "2n", 0.3979, 0.5, 0.3609], ["O", "2n", 0.4006, 0.5, 0.1606], ["O", "2n", 0.4036, 0.5, 0.5622], ["O", "2n", 0.4006, 0.5, 0.7602], ["O", "2n", 0.401, 0.5, 0.9604]], "relaxed_in": "r²SCAN", "before_relaxation": {"source": "a calculated one from the Materials Project", "space_group": "P2/m", "cell": {"a": 6.704, "b": 4.153, "c": 33.54, "beta": 90.1}, "sites": [["Ba", "2m", 0.4994, 0, 0.3012], ["Ba", "2m", 0.4998, 0, 0.1001], ["Nb", "1a", 0, 0, 0], ["Nb", "2m", 0.0001, 0, 0.8001], ["Nb", "2m", 0.0013, 0, 0.5996], ["Nb", "2n", 0.0972, 0.5, 0.1422], ["Nb", "2n", 0.0969, 0.5, 0.7418], ["Nb", "2n", 0.0976, 0.5, 0.9422], ["Nb", "2n", 0.1012, 0.5, 0.3429], ["Nb", "2n", 0.1169, 0.5, 0.5399], ["Nb", "2n", 0.2885, 0.5, 0.0194], ["Nb", "2n", 0.2888, 0.5, 0.2197], ["Nb", "2n", 0.2889, 0.5, 0.8194], ["Nb", "2n", 0.2912, 0.5, 0.62], ["Nb", "2n", 0.2953, 0.5, 0.4238], ["O", "2m", 0.108, 0, 0.5409], ["O", "2m", 0.1105, 0, 0.1406], ["O", "2m", 0.1112, 0, 0.3409], ["O", "2m", 0.1107, 0, 0.7408], ["O", "2m", 0.1106, 0, 0.9407], ["O", "2m", 0.2949, 0, 0.421], ["O", "2m", 0.2952, 0, 0.6231], ["O", "2m", 0.2963, 0, 0.0222], ["O", "2m", 0.2963, 0, 0.222], ["O", "2m", 0.2963, 0, 0.8222], ["O", "2n", 0.1909, 0.5, 0.479], ["O", "2n", 0.1972, 0.5, 0.6804], ["O", "2n", 0.2001, 0.5, 0.0799], ["O", "2n", 0.2003, 0.5, 0.8801], ["O", "2n", 0.2008, 0.5, 0.2801], ["O", "2n", 0.3986, 0.5, 0.3604], ["O", "2n", 0.3997, 0.5, 0.16], ["O", "2n", 0.4002, 0.5, 0.5618], ["O", "2n", 0.3996, 0.5, 0.7601], ["O", "2n", 0.4003, 0.5, 0.96]]}}, "values": {"formation_energy_eV_per_atom": -2.687, "energy_above_hull_meV_per_atom": 24, "cohesive_energy_eV_per_atom": 6.78, "band_gap_eV": 0.0, "states_at_fermi_level_per_eV_per_atom": 0.17, "unenhanced_sommerfeld_coefficient_mJ_per_K2_per_mol_of_atoms": 0.41, "density_g_per_cm3": 6.48, "volume_Å3_per_atom": 13.05, "magnetic_order": "none", "dimensions_of_bonding": 3, "is_polar": false, "nearest_neighbours_Å": {"Nb–O": 1.95, "Ba–O": 2.84}, "neighbours": {"Ba1 and Ba2": "12 O at 2.84 to 2.96 Å [BaO₁₂ cuboctahedron]", "Nb1, Nb2 and Nb3": "4 O at 2.08 to 2.11 Å and 8 Nb at 2.88 to 2.95 Å", "Nb4, Nb5, Nb6, Nb7, Nb9, Nb10, Nb11 and Nb12": "5 O at 2.04 to 2.18 Å and 4 Nb at 2.85 to 2.96 Å [NbO₅ square pyramid]", "Nb8 and Nb13": "5 O at 1.95 to 2.21 Å and 4 Nb at 2.89 to 2.99 Å [NbO₅ square pyramid]", "O1, O6, O11 and O18": "3 Nb at 1.95 to 2.14 Å", "O2, O3, O4, O5, O7, O8, O9 and O10": "3 Nb at 2.05 to 2.11 Å and 1 Ba at 2.84 to 2.92 Å", "O12, O13, O14, O15, O16, O17, O19 and O20": "3 Nb at 2.04 to 2.21 Å and 2 Ba at 2.93 to 2.96 Å"}, "shortest_distances_of_other_pairs_Å": {"Ba–Nb": 3.59}, "lowest_mixture_of_other_formulas": [{"formula": "BaNb8O14", "space_group": "Pbam", "share_of_atoms": 0.481, "formation_energy_eV_per_atom": -2.779, "structure_is_from": "the Materials Project"}, {"formula": "Ba3Nb16O23", "space_group": "Cmmm", "share_of_atoms": 0.406, "formation_energy_eV_per_atom": -2.629, "structure_is_from": "the Materials Project"}, {"formula": "BaNb5O8", "space_group": "P4/m", "share_of_atoms": 0.113, "formation_energy_eV_per_atom": -2.719, "structure_is_from": "the Materials Project"}], "energy_above_that_mixture_meV_per_atom": 24}, "notes_on_the_results": {"notes": ["Through its 12 O, each Ba shares faces with 2 Ba and 8 Nb, and corners with 12 Nb. Through its 4 to 5 O, each Nb shares faces with 0 to 2 Ba, an edge with 0 to 1 Nb, and corners with 0 to 4 Ba and 8 Nb (Nb–O–Nb 86 to 180°).", "No lower state came from starting with parallel or opposed spins."]}, "run_times": {"relaxation_and_ground_state": ["The learned potential PET-MAD, first guess at the structure, which DFT may not use (69 atoms): 18 s on 4 vCPUs (Intel Xeon).", "r²SCAN single point, 2 runs (69 atoms): 43 s (18 k-points, spin-polarised) and 87 s (96 k-points) on 16 vCPUs (AMD EPYC).", "r²SCAN relaxation (69 atoms, 48 k-points, 8 steps): 87 s on 16 vCPUs (AMD EPYC).", "r²SCAN single point, 15 runs (light settings): from 22 s (69 atoms, 40 k-points) to 2.7 min (138 atoms, 21 k-points, spin-polarised) on 16 vCPUs (AMD EPYC), summing to 15 min.", "r²SCAN single point with band energies (69 atoms, 48 k-points, bands at 92 k-points): 2.1 min on 16 vCPUs (AMD EPYC).", "Together these used 5.6 vCPU-hours."]}}